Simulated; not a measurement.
{"formula": "Y2AuSn", "space_group": "Amm2", "property": "Mössbauer parameters", "of": {"nucleus": "119Sn"}, "method": {"name": "r²SCAN", "program": "dft", "known_error": "In our tests its isomer shifts missed 27 measured ones by 0.12 mm/s on average, and its splittings were typically a quarter off, and too large for tin(II)."}, "notes": ["The parameters are for atoms at rest. Velocities are for the γ ray of 23.87 keV. The splitting has the sign of eQVzz, for the excited level's tabulated quadrupole moment Q of −132 mb (Stone, IAEA, INDC(NDS)-0833, 2021).", "The isomer shift is against CaSnO₃ or SnO₂, from the density at the nucleus by a straight line that is fitted to the measured shifts of 27 sites. How well it ranks similar crystals hasn't been tested.", "Spin–orbit coupling is left out, which can move the gradients at and beside Au and Sn. In our tests it moved some heavy elements' by next to nothing, and Bi's in Bi₂Se₃ by over half."], "values": {"sites": {"Sn": {"isomer_shift_mm_per_s": 1.76, "quadrupole_splitting_mm_per_s": 0.58, "Vzz_1e21_V_per_m2": -6.89, "asymmetry": 0.22, "Vzz_axis": "along b"}}}, "structure": {"cell": {"a": 4.394, "b": 4.221, "c": 11.234}, "sites": [["Y", "2a", 0, 0, 0], ["Y", "2b", 0.5, 0, 0.2804], ["Au", "2a", 0, 0, 0.7341], ["Sn", "2b", 0.5, 0, 0.562]], "relaxed_in": "r²SCAN", "starting_structure": "a calculated one from the Open Quantum Materials Database"}, "ground_state": {"method": "r²SCAN", "program": "dft", "energy_above_hull_meV_per_atom": 17, "magnetic_order": "none"}, "notes_on_the_results": {"notes": ["By Löwdin's projections, Sn's valence shell holds 1.37 s and 3.48 p electrons, of which the p orbital along the axis of Vzz holds 1.17 electrons, and the two across it 1.16 each on average. These counts move charge from anions to cations, so they compare only between sites with like neighbours, and to about 0.03 electron. In our tests an imbalance of under 0.2 electron followed the gradient poorly. In a few test crystals an s electron was worth about +3.6 mm/s of shift, and a p electron −0.4."]}, "run_times": {"this_property": ["r²SCAN single point with electric field gradients, 2 runs (4 atoms): 20 s (3,900 k-points) and 47 s (9,600 k-points) on 16 vCPUs (AMD EPYC).", "r²SCAN single point (4 atoms, 2,112 k-points): 56 s on 4 vCPUs (AMD EPYC).", "Together these used 22 vCPU-minutes."]}}